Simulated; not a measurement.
{"formula": "RbZn(SO4)Cl", "space_group": "P2_1/c", "property": "lattice thermal conductivity", "of": {"temperature_K": 300}, "method": {"name": "the phonons' Boltzmann equation with three-phonon, four-phonon and isotope scattering, and wave-like tunnelling between branches, on forces from r²SCAN", "program": "The DFT code, phono3py 4.13 and FourPhonon 1.3, with our own scripts for the force constants", "known_error": "In our tests near 300 K, some in PBEsol, crystals that were too anharmonic for this method or had imaginary modes came out at 0.3 to 4 times the measured value."}, "notes": ["An element's sites are numbered in the order in which the structure lists them.", "Wavevectors q are in the reciprocal axes of the conventional cell.", "The remaining notes are on the crystal's structure and ground state.", "The gap in r²SCAN is typically 20 to 30% too narrow, by our tests."], "caution": "Some of these results are doubtful; see the notes after them.", "values": {"conductivity_W_per_m_K": null}, "structure": {"cell": {"a": 7.265, "b": 9.65, "c": 8.388, "beta": 95.95}, "sites": [["Rb", "4e", 0.138, 0.0783, 0.3033], ["Zn", "4e", 0.4058, 0.696, 0.457], ["S", "4e", 0.3974, 0.0712, 0.7347], ["Cl", "4e", 0.1252, 0.6835, 0.5289], ["O", "4e", 0.2147, 0.0575, 0.6496], ["O", "4e", 0.3888, 0.1683, 0.8729], ["O", "4e", 0.4757, 0.5641, 0.2955], ["O", "4e", 0.465, 0.6234, 0.8712]], "relaxed_in": "r²SCAN", "starting_structure": "a measured one from the Crystallography Open Database"}, "ground_state": {"method": "r²SCAN", "program": "dft", "energy_above_hull_meV_per_atom": 0, "magnetic_order": "none"}, "notes_on_the_results": {"notes": ["The conductivity isn't settled, since the calculation gives its phonons a mean width of 27.3% of their frequencies, counting none as over 100%, which is too wide for the method, whose limit is 8%. That width may be the method's error, since the crystal has stiff bonds, with phonons up to 1265 cm⁻¹, and where such bonds swing, as in a molecular ion, this method can overstate four-phonon scattering. Without four-phonon scattering, whose calculated rates are unsure once they are so high, the mean width would be 5.1%. The fitted force constants give no imaginary phonon.", "The solution itself came to 0.49 W/(m K), as a mean over directions. That and the figures below may be far off, and count as no values. In our tests, crystals that were too anharmonic mostly came out at 0.4 to 0.9 times their measured conductivities, but CuI at 4 times. The force constants were fitted to the forces in 70 randomly displaced supercells, with Born charges found by perturbation theory with r²SCAN.", "By direction, the solution came to 0.48 W/(m K) along a, 0.48 along b and 0.51 along c, and its principal values are 0.46, 0.48 and 0.55. The lowest lies 34° from a.", "The heat capacity is 1.67 MJ/(m³ K). In displacements as large as classical thermal motion's, the cubic forces are 14% of the harmonic ones. The strongest bonds set that figure, which says little of a loosely held atom. Over all the modes, most of which carry little heat, the phonons' widths are on average 27.3% of their frequencies, and would be 5.1% without four-phonon scattering. Four-phonon collisions make 60% of the scattering of those that carry the heat.", "Half of the heat is carried by phonons below 35 cm⁻¹, and nine tenths below 349, in a spectrum that reaches 1265 and whose widest gap runs from 681 to 995. Half is carried by free paths of over 0.68 nm, in modes that hold 1.1% of the heat capacity. Half is carried by phonons that are faster than 1.5 km/s, and half by those that live longer than 0.69 ps. These medians follow whichever modes still carry the heat, so more scattering can raise them.", "By frequency, in steps of 50 cm⁻¹ from zero, the shares of the heat are 55, 17, 8, 6, 0, 1, 4 and 5%, with 4% above 400. By branch, counted from the lowest at each wavevector, the first 6 carry 24, 19, 7, 2, 1 and 1%, and the other 90 together 46%.", "These are the 8 modes with the largest shares of the heat on this mesh of 175 wavevectors, each with its number of equivalent wavevectors, its frequency, speed and lifetime, and their joint share: branch 2 at q = (1/7, 0, 0), ×2, 14 cm⁻¹, 2.1 km/s, 9.0 ps, 7.0%; branch 1 at q = (0, 1/5, 0), ×2, 13 cm⁻¹, 1.7 km/s, 8.4 ps, 4.9%; branch 1 at q = (0, 1/5, 1/5), ×4, 18 cm⁻¹, 1.8 km/s, 3.6 ps, 4.2%; branch 1 at q = (1/7, 1/5, −1/5), ×4, 18 cm⁻¹, 1.6 km/s, 3.9 ps, 3.1%; branch 2 at q = (0, 1/5, 1/5), ×4, 21 cm⁻¹, 1.8 km/s, 2.5 ps, 3.1%; branch 1 at q = (0, 0, 1/5), ×2, 13 cm⁻¹, 1.6 km/s, 4.9 ps, 3.1%; branch 3 at q = (0, 0, 1/5), ×2, 24 cm⁻¹, 2.9 km/s, 1.5 ps, 3.1%; branch 1 at q = (1/7, 0, −1/5), ×2, 17 cm⁻¹, 2.3 km/s, 2.3 ps, 2.5%. The modes nearest Γ also stand for the longer waves that the mesh misses, so their shares, and those of the lowest frequencies, depend on the mesh. The four-phonon rates are sampled at random, so the lifetime and share of a mode that is scattered mostly that way can be far off.", "It would be 46% higher without four-phonon scattering, the same with one isotope of each element, and the same by relaxation times. Tunnelling between modes gives 85% of it, or 0.42 W/(m K), which is left out of the shares of the heat above. Our own correction for the longest sound waves, which phono3py's mesh samples poorly, gives 2% of the conductivity. In grains of 100 nm, whose walls scatter every phonon, it is 0.49 W/(m K), or 100% as much. That includes 0.42 W/(m K) of tunnelling, which was calculated again with the walls' scattering added to the modes' widths. Of the heat in those grains, tunnelling aside, half is carried below 41 cm⁻¹ and nine tenths below 349, and the lowest three branches carry 49%. With tunnelling, the conductivity within such a grain is 0.48 W/(m K) along a, 0.47 along b and 0.51 along c. Tunnelling isn't calculated again for the mean values without four-phonon scattering and with one isotope of each element, but is held at 0.42 W/(m K).", "By the fitted force constants, the lowest optical mode at Γ is 38 cm⁻¹, with 38% of its kinetic energy on Rb, 28% on O (15% on O1), 19% on Zn and 12% on Cl; and the lowest mode of the waves that double the cell, at q = (1/2, 0, 0), is 21 cm⁻¹, with 50% of its kinetic energy on Rb, 29% on O (12% on O1) and 12% on Zn. Under 40 cm⁻¹ the fit can be off by tens of cm⁻¹, and can hide a weak instability. A mode can be low because its atoms are heavy, so these shares needn't show which atom is held most loosely.", "At 300 K its phonons are strongly damped. Heat then also shifts their frequencies, which is left out, and can change the value by a third or more. The widths and the four-phonon share may be too high, and the conductivity too low, since the crystal has stiff bonds, with phonons up to 1265 cm⁻¹, and where such bonds swing, as in a molecular ion, this method can overstate four-phonon scattering.", "In its harmonic spectrum, by frozen waves, a mode at Γ or on the zone's boundary is too soft, beside the calculation's noise, to be sure of its frequency or that it's real."]}, "run_times": {"this_property": ["Drawing of randomly displaced supercells: 2 s on 4 vCPUs (AMD EPYC).", "r²SCAN single point, 72 runs: from 8 s (128 atoms, 1 k-point) to 44 s (160 atoms, 4 k-points) on 16 vCPUs, summing to 21 min.", "r²SCAN single point, 2 runs (96 atoms, 1 k-point): 22 to 23 s each on 4 vCPUs (AMD EPYC).", "r²SCAN DFPT permittivity and Born charges with their ground state (32 atoms, 16 k-points, further k-points of its own for the field's response): 39 s on 16 vCPUs (AMD EPYC).", "phono3py and FourPhonon, phonon Boltzmann transport with three-phonon scattering and randomly sampled four-phonon processes, after a fit of force constants to given forces (32 atoms, 175 three-phonon q-points): 9.1 min on 16 vCPUs (AMD EPYC).", "Together these used 8.2 vCPU-hours."]}}